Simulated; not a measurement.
{"formula": "TlCaGeCl5", "space_group": "C2/c", "property": "orbital make-up of the electronic states", "method": {"name": "r²SCAN+rVV10, with Löwdin's projections of the states", "program": "our DFT code", "known_error": "In our tests on 61 crystals, our DFT code and VASP agreed within 0.05 eV on a centre and 1 point on a share nine times in ten, but another choice of orbitals often changes a share by 10 to 60% of itself, and typically moves a centre by 0.1 eV, or by 0.3 for an early metal's d and 0.7 for a metal's p."}, "notes": ["Our DFT code projects the states on free atoms' orbitals, made orthogonal by Löwdin's method, and our own script averages over energy, so counts and shares are approximate.", "A shell's centre is the mean energy of the middle 80% of its filled states, over all its element's atoms, and its marks are the means around their 10% and 90% points. Its count includes its share of the bonds, so a formally empty shell has one too.", "Energies are from the valence-band top, and states are counted down to −17 eV. A shell may have gaps between its marks, so its centre is a mean and needn't be a level. Weight in a distant band can pull a mark far out, and the centre too.", "The shares of the highest filled and the lowest empty state are means over any states that are degenerate with them. Those within 0.3 eV can differ, since a flatter band nearby can outweigh that state.", "The rest of the states lies in shells that aren't named, such as most elements' outer s, or in no orbital, as between the atoms. Most metals' empty p shells aren't projected on, so their neighbours' counts and shares take in part of that weight.", "The empty d shell of Ca is projected on for the shares, and not for the counts.", "The d shell of Ca is wide enough to take in part of the neighbours' states, so its weight in the filled states can be too high.", "These states are calculated without spin–orbit coupling, which would split Tl 6p.", "The remaining notes are on the crystal's structure and ground state.", "Without spin–orbit coupling, the gap in r²SCAN+rVV10 of a halide of Tl or Pb is typically about 10% too narrow.", "With spin–orbit coupling a gap in r²SCAN+rVV10 is usually too narrow, so it needn't be nearer the real one than the gap without."], "values": {"filled_shells": {"Tl 6s": {"electrons_per_atom": 2.0, "centre_eV": -3.19, "lower_mark_eV": -4.6, "upper_mark_eV": -0.6}, "Tl 6p": {"electrons_per_atom": 0.7, "centre_eV": null, "lower_mark_eV": null, "upper_mark_eV": -1.4}, "Ge 4s": {"electrons_per_atom": 1.9, "centre_eV": -5.53, "lower_mark_eV": -9.9, "upper_mark_eV": -0.2}, "Ge 4p": {"electrons_per_atom": 1.6, "centre_eV": null, "lower_mark_eV": null, "upper_mark_eV": -1.6}, "Cl 3p": {"electrons_per_atom": 5.5, "centre_eV": -2.36, "lower_mark_eV": -3.9, "upper_mark_eV": -1.1}}, "shares_within_0.3_eV_of_the_valence_band_top_percent": {"Cl 3p": 63, "Ge 4s": 23, "Tl 6s": 5, "Ge 4p": 5, "Tl 6p": 1, "Ca 3d": 1, "the rest": 1}, "shares_within_0.3_eV_of_the_conduction_band_bottom_percent": {"Ge 4p": 49, "Tl 6p": 19, "Cl 3p": 11, "Ca 3d": 9, "Ge 4s": 1, "the rest": 12}, "shares_of_the_highest_filled_state_percent": {"Cl 3p": 62, "Ge 4s": 22, "Tl 6s": 9, "Ge 4p": 4, "Ca 3d": 1, "Tl 6p": 1, "the rest": 1}, "shares_of_the_lowest_empty_state_percent": {"Ge 4p": 42, "Tl 6p": 35, "Cl 3p": 6, "Ca 3d": 4, "the rest": 14}}, "structure": {"cell": {"a": 9.734, "b": 10.966, "c": 9.77, "beta": 113.73}, "sites": [["Tl", "4e", 0, 0.0765, 0.25], ["Ca", "4c", 0.25, 0.25, 0], ["Ge", "4e", 0, 0.4912, 0.25], ["Cl", "4e", 0, 0.7947, 0.25], ["Cl", "8f", 0.0297, 0.3411, 0.0871], ["Cl", "8f", 0.2103, 0.018, 0.0798]], "relaxed_in": "r²SCAN+rVV10", "starting_structure": "a calculated one from the Alexandria database"}, "ground_state": {"method": "r²SCAN+rVV10", "program": "our DFT code", "energy_above_hull_meV_per_atom": 78, "magnetic_order": "none"}, "notes_on_the_results": {"notes": ["Part of Tl 6p lies far down, among the s bands, which pull its lower mark down to −14.7 eV, and can pull its centre too, which comes out at −4.96 eV, so neither is given as a value.", "Part of Ge 4p lies far down, among the s bands, which pull its lower mark down to −14.8 eV, and can pull its centre too, which comes out at −4.79 eV, so neither is given as a value."]}, "run_times": {"this_property": ["Our DFT code, r²SCAN+rVV10 single point with density of states, 2 runs (16 atoms, 48 k-points, 448-point k-mesh for the density of states): 56 to 68 s each on 16 vCPUs (Intel Xeon).", "Of these, the runs added for the analysis of the shells (methods run: r²SCAN+rVV10) used 18 vCPU-minutes.", "Of these, the runs added for the analysis of the band edges (methods run: r²SCAN+rVV10) used 15 vCPU-minutes.", "A calculation may also rest on runs that weren't added for it."]}}